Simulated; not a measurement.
{"formula": "BaSrSnO4", "space_group": "Cmcm", "property": "refractive index and optical absorption", "method": {"name": "r²SCAN by independent particles, moved to HSE06's gap, without excitons, local fields, phonons or spin–orbit coupling", "program": "dft", "known_error": "In our tests on 54 crystals with direct gaps over 1.2 eV, it missed the refractive index measured below the gap by 3% on average, while Abbe numbers were about a quarter too high, and absorption near the edge was often only half the measured."}, "notes": ["The remaining notes are on the crystal's structure and ground state.", "The gap in r²SCAN is typically 20 to 30% too narrow, by our tests."], "structure": {"cell": {"a": 5.811, "b": 12.981, "c": 5.814}, "sites": [["Ba", "4c", 0, 0.1009, 0.25], ["Sr", "4c", 0, 0.3935, 0.25], ["Sn", "4c", 0, 0.7478, 0.25], ["O", "4c", 0, 0.5872, 0.25], ["O", "4c", 0, 0.9057, 0.25], ["O", "8d", 0.25, 0.25, 0]], "relaxed_in": "r²SCAN", "starting_structure": "a calculated one from the Alexandria database"}, "values": {"refractive_index_at_long_wavelengths": 1.9, "electronic_permittivity": 3.62, "refractive_index_at_589_nm": 1.94, "refractive_index_at_589_nm_by_polarisation": {"along a": 1.92, "along b": 1.96, "along c": 1.92}, "birefringence_at_long_wavelengths": 0.036, "birefringence_at_589_nm": 0.039, "abbe_number": 38, "onset_of_direct_absorption_at_1_per_μm_eV": 4.76, "onset_above_band_gap_eV": 0.34, "onset_of_direct_absorption_at_10_per_μm_eV": 5.42, "direct_absorption_at_589_nm_per_μm": 0, "efficiency_of_an_ideal_solar_cell_0.5_μm_thick_by_direct_absorption_percent": 0.0}, "ground_state": {"method": "r²SCAN", "program": "dft", "energy_above_hull_meV_per_atom": 18, "magnetic_order": "none"}, "notes_on_the_results": {"notes": ["Every transition is moved up by 0.93 eV, which makes the least direct gap 4.42 eV, as in HSE06. That is also its band gap.", "The transition across r²SCAN's least direct gap, at Γ, is forbidden or nearly so: its Kane energy 2|p|²/m is under 0.01 eV. The first transition at that point whose mean Kane energy is 1 eV or more lies 0.33 eV higher.", "Direct absorption that is under 1 per μm, but can still matter in a thick piece, begins at the least direct gap of 4.42 eV.", "Some polarisation reaches 1 per μm at 4.71 eV, and at 4.80 eV all of them do, a spread of 0.09 eV. By axis, it is first reached at 4.75 eV along a, 4.71 eV along b and 4.80 eV along c.", "Up to 11 eV, the mean ε₂, smoothed, has peaks of 4.0 at 7.4 eV and 5.0 at 9.5 eV.", "The onsets share the error of HSE06's gap. In our tests on crystals other than halides to which it gave 4 to 6 eV, HSE06 missed 14 measured band gaps by 0.4 eV on average, nearly always too narrow, and 28 edges of absorption by as much, either way."]}, "run_times": {"this_property": ["HSE06 single point with band energies (14 atoms, 36 k-points, bands at 4 k-points): 20 s on 16 vCPUs (AMD EPYC).", "r²SCAN single point with independent-particle optics, 2 runs (14 atoms, 96 k-points): 15 s (1 k-point for the optics, 44 empty bands) and 5.8 min (66 empty bands) on 4 vCPUs (AMD EPYC).", "Together these used 30 vCPU-minutes."]}}